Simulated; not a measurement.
{"formula": "RbBi2Cl7", "space_group": "Cmmm", "property": "relaxed structure and formation energy", "method": {"name": "r²SCAN+rVV10", "program": "dft"}, "notes": ["A learned potential took the relaxation's first steps, and DFT finished it. No distortion of lower symmetry was looked for, except any that an order of spins or orbitals brings, so the crystal may be unstable against one.", "The values with spin–orbit coupling rest on a further run, with no atom moved. All the others leave it out. In our tests on four compounds of Pb, formation energies lay 0.12 eV per atom below measured enthalpies on average without the coupling, and 0.03 below with it.", "The hull is built from a list of measured and predicted phases of these elements, in the same method. Most of those were relaxed by a learned potential and then loosely by DFT, which in a few left the potential's cell as it was.", "Without spin–orbit coupling, which lowers free atoms of Tl, Pb, Bi and Po, the cohesive energy is too high.", "A label such as Cl1 counts that element's sites, in the structure's order.", "The formation energy is relative to bcc Rb, rhombohedral Bi and Cl₂ molecules.", "Without spin–orbit coupling, the gap in r²SCAN+rVV10 of a compound of Pb, Bi or Po can be far wider than the real one, as it is in PbTe and Bi₂Te₃.", "With spin–orbit coupling a gap in r²SCAN+rVV10 is usually too narrow, so it needn't be nearer the real one than the gap without."], "caution": "Some of these results are doubtful; see the notes after them.", "structure": {"cell": {"a": 8.647, "b": 13.656, "c": 5.359}, "sites": [["Rb", "2a", 0, 0, 0], ["Bi", "4j", 0, 0.298, 0.5], ["Cl", "2c", 0.5, 0, 0.5], ["Cl", "4i", 0, 0.2762, 0], ["Cl", "8q", 0.1875, 0.135, 0.5]], "relaxed_in": "r²SCAN+rVV10", "before_relaxation": {"source": "a calculated one from the Alexandria database", "space_group": "Cmmm", "cell": {"a": 8.752, "b": 13.94, "c": 5.436}, "sites": [["Rb", "2a", 0, 0, 0], ["Bi", "4j", 0, 0.2994, 0.5], ["Cl", "2c", 0.5, 0, 0.5], ["Cl", "4i", 0, 0.282, 0], ["Cl", "8q", 0.1871, 0.1377, 0.5]]}}, "values": {"formation_energy_eV_per_atom": -1.428, "energy_above_hull_meV_per_atom": 57, "cohesive_energy_eV_per_atom": 2.94, "band_gap_eV": 2.21, "gap_is_direct": false, "least_direct_gap_eV": 2.5, "density_g_per_cm3": 3.94, "volume_Å3_per_atom": 31.64, "magnetic_order": "none", "formation_energy_with_spin_orbit_eV_per_atom": -1.339, "band_gap_with_spin_orbit_eV": 1.64, "least_direct_gap_with_spin_orbit_eV": 1.72, "dimensions_of_bonding": 3, "is_polar": false, "nearest_neighbours_Å": {"Bi–Cl": 2.7, "Rb–Cl": 3.63}, "neighbours": {"Rb": "10 Cl (8 at 3.63 and 2 at 3.77 Å)", "Bi": "7 Cl at 2.70 to 2.85 Å [BiCl₇ pentagonal bipyramid]", "Cl1": "2 Bi at 2.76 Å (180° apart)", "Cl2": "2 Bi at 2.70 Å (167° apart) and 1 Rb at 3.77 Å", "Cl3": "2 Bi at 2.75 and 2.85 Å (107° apart) and 2 Rb at 3.63 Å"}, "lowest_mixture_of_other_formulas": [{"formula": "BiCl3", "space_group": "Cmc2_1", "share_of_atoms": 0.6, "formation_energy_eV_per_atom": -1.23, "structure_is_from": "our own calculations"}, {"formula": "Rb2BiCl5", "space_group": "Pnma", "share_of_atoms": 0.4, "formation_energy_eV_per_atom": -1.843, "structure_is_from": "Alexandria"}], "energy_above_that_mixture_meV_per_atom": 47}, "notes_on_the_results": {"notes": ["Through its 7 Cl, Bi shares edges with 2 Bi, and corners with 3 Bi. That count leaves out Rb.", "The crystal lies 57 meV per atom above another structure of this formula, one built by analogy with a form of TlBi₂Cl₇, in space group P-1. That structure has a formation energy of −1.485 eV per atom and 29.1 Å³ per atom, and is listed with 20 atoms in its primitive cell. On its own mesh of k-points, that structure's gap is 3.8 eV in r²SCAN+rVV10.", "The relaxed crystal is itself among the listed phases, one from Alexandria.", "No moments survive from a start with parallel spins.", "The band gap is indirect, from the zone-boundary point k = (0.5, 0.5, 0.5) to the zone-boundary point k = (0, 0, 0.5). The least direct gap lies at the zone-boundary point k = (0.5, 0.5, 0.5). Here k is in the reciprocal axes of the conventional cell."], "on_the_method": {"known_error": "On compounds with a large volume per atom in our tests, it missed measured formation enthalpies by 0.06 eV per atom and volumes by 1.7% on average. Its competing phases and elements may have used any of our builds. Put on one zero, their energies agreed within 0.13 meV per atom in nine of ten, but about one magnetic run in fifty ended in another state."}}, "run_times": {"relaxation_and_ground_state": ["The learned potential PET-MAD, first guess at the structure, which DFT may not use (10 atoms): 13 s on 4 vCPUs (AMD EPYC).", "r²SCAN+rVV10 single point, 3 runs (10 atoms): from 8 s (24 k-points) to 18 s (120 k-points) on 4 vCPUs (Intel Xeon), summing to 42 s.", "r²SCAN+rVV10 relaxation (10 atoms, 32 k-points, 5 steps): 28 s on 4 vCPUs (Intel Xeon).", "r²SCAN+rVV10 single point with band energies (10 atoms, 32 k-points, bands at 60 k-points): 14 s on 16 vCPUs (Intel Xeon).", "r²SCAN+rVV10 single point with band energies (10 atoms, 32 k-points, bands at 31 k-points): 7 s on 4 vCPUs (AMD EPYC).", "r²SCAN+rVV10+SOC single point with band energies, 2 runs (10 atoms, 24 k-points): 10 s (with a search for the band edges over many further k-points) and 12 s (bands at 11 k-points) on 16 vCPUs (Intel Xeon).", "Together these used 16 vCPU-minutes."]}}